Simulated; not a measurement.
{"formula": "ZnP2O6", "space_group": "C2/c", "property": "quasiparticle band gap", "method": {"name": "G₀W₀ from r²SCAN with the DFT code's correction for the incomplete basis and the self-energy's off-diagonal terms, without phonons or spin–orbit coupling, but for the values that name the coupling", "program": "The DFT code, with the basis correction and the off-diagonal terms from", "known_error": "In our tests on 8 compounds of Zn, G₀W₀ from r²SCAN with the basis correction and the self-energy's diagonal alone missed 4 measured band gaps by 0.3 eV on average (by 11% in the median) and by 0.6 at worst, and was too wide in 3 and too narrow in 1. It lay from 0.13 eV below to 1.20 eV above the 4 measured optical gaps, which excitons can lower, and differed from them by 18% in the median. Spin–orbit coupling was included in those tests. This record also has the off-diagonal terms, which usually narrow the gaps of Zn's oxides. With them and with spin–orbit coupling, in 3 compounds of Zn, G₀W₀ from r²SCAN missed 3 measured band gaps by 0.2 eV on average (by 9% in the median) and by 0.3 at worst, and was too wide in 2 and too narrow in 1."}, "notes": ["For the gap with spin–orbit coupling, each band edge is moved as the coupling moves it in r²SCAN.", "Excitons absorb light below this gap: by some tens of meV in a covalent semiconductor, by up to several tenths of an eV in an oxide, and by 1 to 4 eV where molecular ions or separate groups, such as NO₂⁻ or VO₄³⁻, hold them.", "Coordinates of k are in the reciprocal axes of the conventional cell."], "caution": "Some of these results are doubtful; see the notes after them.", "values": {"band_gap_eV": 8.64, "gap_type": "indirect, but nearly direct", "valence_top_at": "near k = (0.57, 0, −0.03)", "conduction_bottom_at": "Γ", "least_direct_gap_eV": 8.68, "least_direct_gap_at": "Γ", "numerical_error_eV": 0.25, "quasiparticle_weight_at_valence_top": null, "quasiparticle_weight_at_conduction_bottom": 0.86, "gap_between_the_same_states_in_r²SCAN_eV": null, "gap_between_the_same_states_with_bare_exchange_eV": null, "band_gap_with_spin_orbit_eV": 8.64, "least_direct_gap_with_spin_orbit_eV": 8.68}, "structure": {"cell": {"a": 9.752, "b": 8.874, "c": 4.982, "beta": 108.44}, "sites": [["Zn", "4e", 0, 0.117, 0.25], ["P", "8f", 0.2132, 0.4101, 0.241], ["O", "8f", 0.125, 0.0734, 0.6578], ["O", "8f", 0.148, 0.494, 0.4584], ["O", "8f", 0.1495, 0.2571, 0.191]], "relaxed_in": "r²SCAN", "starting_structure": "a measured one from the Crystallography Open Database"}, "ground_state": {"method": "r²SCAN", "program": "dft", "energy_above_hull_meV_per_atom": 0, "band_gap_eV": 5.71, "magnetic_order": "none"}, "notes_on_the_results": {"notes": ["Other k-points, in another valley or along a flat band, lie so near an edge in energy that whether the gap is direct is too close to tell. Taken at face value, the valence band is 0.03 eV lower at the zone-boundary point k = (1, 0, 0) than at a point near k = (0.57, 0, −0.03).", "On 32 k-points, with the screening and the empty bands cut off at 100 eV, G₀W₀'s gap is an unconverged 8.27 eV between the two states that form the edges with the basis correction, but before the bands mix. Extrapolating the mesh, from 16 and 32 points, changes that by −0.01 eV. The DFT code's own correction for the incomplete basis, taken from two further runs on that finer mesh, one without it and one with it and with the program's own choice of bands and screening cutoff, changes it by +0.46 eV. The self-energy's off-diagonal terms, which let the bands mix, are from one more run on that mesh, and change the gap by −0.07 eV. An edge lies between the mesh's points, where the correction is interpolated. The numerical error is about ±0.25 eV, mostly from the basis. The basis's share of that error isn't measured for this crystal, but is taken as 40% of the correction, and at least 0.25 eV. That of the mixing isn't estimated, and is left out.", "Leaving out phonons usually makes so wide a gap wider than the real one, but G₀W₀ itself can fall short here, and the two errors then partly cancel: against measured gaps with the phonons' narrowing removed, G₀W₀ from r²SCAN (with an extrapolated basis) was 0.3 eV too narrow in MgO and 0.9 in LiF.", "Where r²SCAN mixes Zn's filled 3d levels into the valence top, the off-diagonal terms can undo part of that and raise the top, though no second code has checked by how much.", "The off-diagonal terms bring another state to the valence top, so its weight Z and the gaps between the same states aren't given.", "The compact d levels of Zn converge very slowly with the basis in GW, so where they form a band edge, the gap rests on the DFT code's correction for that basis, and may be off by a few tenths of an eV. Its accuracy isn't established for Zn, where the error may be larger.", "Spin–orbit coupling changes r²SCAN's gap by under 0.02 eV.", "The quasiparticle equation is linearised, but for the off-diagonal terms' effect, which is the difference between its roots with and without them. The weights Z are from the runs without the basis correction.", "The DFT code gives the quasiparticle levels and their correction for the basis, and our own scripts extrapolate them in k-points and interpolate them onto a denser mesh of k-points."]}, "run_times": {"this_property": ["G₀W₀@r²SCAN quasiparticle energies with their ground state (18 atoms, 16 k-points, 522 bands, 100 eV screening cutoff): 28 s on 4 vCPUs (AMD EPYC).", "G₀W₀@r²SCAN quasiparticle energies with their ground state (18 atoms, 32 k-points, 522 bands, 100 eV screening cutoff): 18 s on 16 vCPUs (AMD EPYC).", "r²SCAN single point with band energies, 2 runs (18 atoms, 48 k-points): 8 s (bands at 9 k-points) and 8 s (bands at 2 k-points) on 4 vCPUs (AMD EPYC).", "G₀W₀@r²SCAN quasiparticle energies without the basis correction, with their ground state (18 atoms, 32 k-points, 522 bands, 100 eV screening cutoff): 2.4 min on 4 vCPUs (Intel Xeon).", "G₀W₀@r²SCAN quasiparticle energies with the basis correction, with their ground state (18 atoms, 32 k-points, 333 bands, 100 eV screening cutoff): 89 s on 4 vCPUs (Intel Xeon).", "G₀W₀@r²SCAN quasiparticle energies with the basis correction and off-diagonal terms, with their ground state (18 atoms, 32 k-points, 333 bands, 100 eV screening cutoff): 67 s on 4 vCPUs (Intel Xeon).", "r²SCAN+SOC single point with band energies (18 atoms, 48 k-points, with a search for the band edges over many further k-points): 15 s on 16 vCPUs (AMD EPYC).", "Together these used 32 vCPU-minutes."]}}